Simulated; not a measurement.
{"formula": "Ca2MnO4", "space_group": "I4_1/acd", "property": "altermagnetism and spin splitting", "method": {"name": "r²SCAN+U (U = 1.7 eV on Mn)", "program": "dft", "known_error": "Its classing of a given order agreed with a second analysis for all 137 antiferromagnets in our tests, and r²SCAN overstated the largest splitting by 40% in the one metal that we set against photoemission (Yang et al., arXiv:2405.12575)."}, "notes": ["In the calculated order, spins are opposed in all of the Mn–Mn pairs at 3.66 Å and in none at 5.17 Å. The real crystal's pattern can be another.", "A mean splitting is over a k-mesh with points where symmetry allows no splitting, which in our tests made it typically 5% too low, and can hide most of a small one.", "The search can miss an order that alternates from cell to cell, which would be no altermagnet. In our tests on 166 altermagnets that such a search had put below all other sorts of order, a missed one cut that lead by over 25% in a quarter of them, and lay below the altermagnet in two.", "The remaining notes are on the crystal's structure and ground state.", "In our tests on oxides, the gap in r²SCAN with a U missed measured ones by 0.5 eV on average, and was about as often too wide as too narrow.", "r²SCAN+U can choose the wrong magnetic order, or give one to a crystal that really has none."], "structure": {"origin_choice": 2, "cell": {"a": 5.169, "c": 24.134}, "sites": [["Ca", "16d", 0, 0.25, 0.0507], ["Mn", "8a", 0, 0.25, 0.375], ["O", "16d", 0, 0.25, 0.2945], ["O", "16f", 0.2053, 0.4553, 0.125]], "relaxed_in": "r²SCAN+U (U = 1.7 eV on Mn)", "starting_structure": "a calculated one from the Materials Project"}, "values": {"is_altermagnet": true, "largest_spin_moment_within_a_sphere_μB": 2.5, "wave_type": "g", "mean_splitting_in_the_top_1_eV_of_filled_states_eV": 0.017, "mean_splitting_in_the_bottom_1_eV_of_empty_states_eV": 0.017, "largest_splitting_in_those_filled_states_eV": 0.154, "is_clearly_below_other_sorts_of_order": false, "best_other_order_less_best_altermagnet_meV_per_magnetic_atom": 0.0}, "measured": ["Measured: ordered moment 2.6 μB (for Mn, 1.5 K, neutron powder diffraction)."], "ground_state": {"method": "r²SCAN+U", "program": "dft", "energy_above_hull_meV_per_atom": 0, "magnetic_order": "antiferromagnetic"}, "notes_on_the_results": {"notes": ["It is an altermagnet, of g-wave type. No translation or inversion takes one spin's atoms to the other's, but a twofold rotation does. So the two spins' bands are split, with a sign that changes across four surfaces through Γ. Of the orders that were searched, the best that isn't an altermagnet lies within 0.5 meV per Mn of it, which is too close to rank. Some planes of its magnetic atoms lie 6.0 Å apart, and with the spins reversed in every other period across those it would be no altermagnet. With no atom moved, that order lies within 0.5 meV per Mn of it, which is too close to rank. The energy that is given for the best other order counts that one too.", "The splittings leave out spin–orbit coupling, and are between each band and the same band of the other spin at its k-point. The largest splitting found in the top 1 eV of the filled states is 0.15 eV, between −0.53 and −0.37 eV from the valence top, at a point near k = (0.22, 0.11, 1). Bands are paired in order of energy, which understates a splitting where they cross. Here k is in the reciprocal axes of the conventional cell."]}, "run_times": {"this_property": ["r²SCAN+U single point, 2 runs (spin-polarised): 14 s (28 atoms, 50 k-points) and 22 s (56 atoms, 25 k-points) on 16 vCPUs (AMD EPYC)."]}}